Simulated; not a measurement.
{"formula": "CuInHfS3", "space_group": "Cmcm", "property": "band gap", "method": {"name": "HSE06, without phonons or spin–orbit coupling, but for the values that name the coupling", "program": "dft", "known_error": "In our tests on nine compounds of Cu with an early transition metal, HSE06 was usually too wide, by 0.3 eV on average, and in two such oxides of Ag it was within 0.25."}, "notes": ["HSE06's band edges were sought on its k-mesh, at points where the ground state's bands lie at or near their edges, and where its own levels pointed to a narrower gap. So a place that symmetry doesn't fix is usually taken from those bands, and is only rough.", "The change that spin–orbit coupling makes to the gap is from HSE06 made self-consistent with it.", "Coordinates of k are in the reciprocal axes of the conventional cell."], "values": {"band_gap_eV": 1.47, "gap_type": "indirect", "valence_top_at": "near k = (0.06, 1, 0)", "conduction_bottom_at": "Γ", "least_direct_gap_eV": 1.51, "least_direct_gap_at": "Γ", "band_gap_with_spin_orbit_eV": 1.47, "least_direct_gap_with_spin_orbit_eV": 1.51}, "structure": {"cell": {"a": 3.681, "b": 14.044, "c": 9.741}, "sites": [["Cu", "4c", 0, 0.4585, 0.25], ["In", "4c", 0, 0.7368, 0.25], ["Hf", "4a", 0, 0, 0], ["S", "4c", 0, 0.0606, 0.25], ["S", "8f", 0, 0.377, 0.0483]], "relaxed_in": "r²SCAN", "starting_structure": "a calculated one from the Alexandria database"}, "ground_state": {"method": "r²SCAN", "program": "dft", "energy_above_hull_meV_per_atom": 41, "band_gap_eV": 0.99, "band_gap_with_spin_orbit_eV": 0.98, "magnetic_order": "none"}, "run_times": {"this_property": ["HSE06 single point with band energies, 2 runs (12 atoms): 18 s (20 k-points, bands at 1 k-point) and 44 s (81 k-points, bands at 8 k-points) on 16 vCPUs (AMD EPYC).", "HSE06 single point (12 atoms, 81 k-points): 2.1 min on 16 vCPUs (AMD EPYC).", "HSE06+SOC single point with band energies (12 atoms, 20 k-points, bands at 1 k-point): 1.9 min on 16 vCPUs (AMD EPYC).", "Together these used 81 vCPU-minutes."]}}